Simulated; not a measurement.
{"formula": "TiFeNiRh", "space_group": "Pmmm", "property": "relaxed structure and formation energy", "method": {"name": "r²SCAN", "program": "dft", "known_error": "On magnetic metals in our tests, it missed measured formation enthalpies by 0.08 eV per atom and volumes by 2% on average. Its competing phases and elements may have used any of our builds. Put on one zero, their energies agreed within 0.13 meV per atom in nine of ten, but about one magnetic run in fifty ended in another state."}, "notes": ["A learned potential took the relaxation's first steps, and DFT finished it. No distortion of lower symmetry was looked for, except any that an order of spins or orbitals brings, so the crystal may be unstable against one.", "The hull is built from a list of measured and predicted phases of these elements, in the same method. Most of those were relaxed by a learned potential and then loosely by DFT, which in a few left the potential's cell as it was.", "In our tests the cohesive energies of 22 transition metals missed by 0.4 eV per atom on average, and a compound carries its elements' errors in proportion.", "The states at the Fermi level are averaged over about 0.1 eV.", "Our list of phases has no other structure of this formula, so none was compared.", "r²SCAN puts the magnetic metals Cr, Fe and Co too low in energy beside many of their compounds, so one that has been made can seem unstable, most of all where that element is among its competing phases. In our tests, the formation energies of CoSb, Co₂P, Zr₂Co, HfCo₂, FeGe, FeSi and Cr₃Si lay about 0.1 to 0.2 eV per atom above measured ones, but those of Pt's alloys with Cr or Fe (CrPt₃, FePt, FePt₃ and Fe₃Pt) lay about as far below.", "r²SCAN can give a metal moments that are too large, or that the real one lacks, and can choose the wrong order."], "values": {"formation_energy_eV_per_atom": -0.447, "energy_above_hull_meV_per_atom": 60, "cohesive_energy_eV_per_atom": 5.31, "band_gap_eV": 0.0, "states_at_fermi_level_per_eV_per_atom": 0.52, "unenhanced_sommerfeld_coefficient_mJ_per_K2_per_mol_of_atoms": 1.22, "density_g_per_cm3": 8.58, "volume_Å3_per_atom": 12.84, "magnetic_order": "ferrimagnetic", "kind_of_order_is_decided_in_this_method": true, "net_moment_μB_per_formula_unit": 2.74, "dimensions_of_bonding": 3, "is_polar": false, "nearest_neighbours_Å": {"Fe–Ni": 2.58, "Ti–Rh": 2.58}, "neighbours": {"Ti": "4 Rh at 2.58 Å, 4 Ni at 2.64 Å and 4 Fe at 2.67 Å [cuboctahedron]", "Fe": "4 Ni at 2.58 Å, 4 Rh at 2.64 Å and 4 Ti at 2.67 Å [cuboctahedron]", "Ni": "4 Fe at 2.58 Å, 4 Ti at 2.64 Å and 4 Rh at 2.67 Å [cuboctahedron]", "Rh": "4 Ti at 2.58 Å, 4 Fe at 2.64 Å and 4 Ni at 2.67 Å [cuboctahedron]"}, "shortest_distances_of_other_pairs_Å": {"Ti–Ti": 3.6, "Fe–Fe": 3.6, "Ni–Ni": 3.6, "Rh–Rh": 3.6}, "lowest_mixture_of_other_formulas": [{"formula": "TiNi3", "space_group": "P6_3/mmc", "share_of_atoms": 0.311, "formation_energy_eV_per_atom": -0.465, "structure_is_from": "the Materials Project"}, {"formula": "Fe15Ni", "space_group": "Pm-3m", "share_of_atoms": 0.267, "formation_energy_eV_per_atom": -0.029, "structure_is_by_analogy": true}, {"formula": "Ti3Rh4", "space_group": "P-1", "share_of_atoms": 0.259, "formation_energy_eV_per_atom": -0.841, "structure_is_from": "our own calculations"}, {"formula": "Ti3Rh5", "space_group": "Pbam", "share_of_atoms": 0.163, "formation_energy_eV_per_atom": -0.838, "structure_is_from": "the Materials Project"}], "energy_above_that_mixture_meV_per_atom": 60}, "structure": {"cell": {"a": 3.598, "b": 3.698, "c": 3.861}, "sites": [["Ti", "1a", 0, 0, 0], ["Fe", "1g", 0, 0.5, 0.5], ["Ni", "1d", 0.5, 0, 0.5], ["Rh", "1f", 0.5, 0.5, 0]], "relaxed_in": "r²SCAN", "before_relaxation": {"source": "a calculated one from the Alexandria database", "space_group": "Pmmm", "cell": {"a": 3.661, "b": 3.718, "c": 3.833}, "sites": [["Ti", "1a", 0, 0, 0], ["Fe", "1g", 0, 0.5, 0.5], ["Ni", "1d", 0.5, 0, 0.5], ["Rh", "1f", 0.5, 0.5, 0]]}}, "notes_on_the_results": {"notes": ["The formation energy is relative to ω-Ti (lower in r²SCAN than its usual form), ferromagnetic bcc Fe, ferromagnetic fcc Ni and fcc Rh."]}, "run_times": {"relaxation_and_ground_state": ["The learned potential PET-OMat, first guess at the structure, which DFT may not use (4 atoms): 8 s on 4 vCPUs (Intel Xeon).", "r²SCAN single point (4 atoms, 200 k-points, spin-polarised): 14 s on 4 vCPUs (Intel Xeon).", "r²SCAN relaxation, 4 runs (spin-polarised): from 10 s (8 atoms, 7×7×7 k-mesh, 6 steps) to 19 s (4 atoms, 686 k-points, 6 steps) on 16 vCPUs, summing to 56 s.", "r²SCAN single point, 13 runs (light settings): from 6 s (4 atoms, 896 k-points) to 33 s (8 atoms, 432 k-points, spin-polarised) on 4 vCPUs (Intel Xeon), summing to 4.5 min.", "r²SCAN single point, 2 runs (spin-polarised): 13 s (16 atoms, 224 k-points, light settings) and 13 s (8 atoms, 880 k-points) on 16 vCPUs (AMD EPYC).", "r²SCAN single point with band energies (4 atoms, 4,056 k-points, bands at 615 k-points, spin-polarised): 17 s on 16 vCPUs (Intel Xeon).", "Together these used 46 vCPU-minutes."]}}